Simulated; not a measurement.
{"formula": "C12H8Ag2N8O6", "space_group": "C2/c", "property": "effective masses", "method": {"name": "r²SCAN+rVV10 without spin–orbit coupling or phonons, as the bare bands' conductivity masses, averaged over each edge's carriers at 300 K", "program": "The DFT code and BoltzTraP2 26.3.1"}, "notes": ["A carrier's mass is the harmonic mean over directions.", "The distance to the next band is the least at one k-point, among the states within 0.1 eV of the edge.", "A density-of-states mass gives the effective density of states at 300 K, and can lie under the conductivity mass where a band isn't parabolic.", "Values are capped at 50 mₑ. A heavier mass is only rough, and the interpolation's noise can make it far too light.", "Coordinates of k are in the reciprocal axes of the conventional cell.", "The remaining notes are on the crystal's structure and ground state.", "r²SCAN+rVV10 puts Cu's and Ag's filled d levels too high, so such a compound's gap is typically 0.6 to 1.1 eV too narrow, and can close."], "caution": "Some of these results are doubtful; see the notes after them.", "values": {"electron_mass_mₑ": 3.8, "electron_masses_by_direction_mₑ": {"at 10° from [101]": 1.5, "at 6° from [10−1]": 7.3, "along b": "over 50"}, "electron_density_of_states_mass_mₑ": 7.8, "effective_density_of_conduction_states_at_300_K_per_cm3": 5.4e+20, "conduction_bottom_at": "zone-boundary point k = (0.5, 0.5, −0.5)", "distance_to_the_next_conduction_band_eV": 0.0, "hole_mass_mₑ": 7.7, "hole_masses_by_direction_mₑ": {"at 6° from the normal to the bc plane": 6.3, "along b": 6.8, "at 6° from c": 12}, "hole_density_of_states_mass_mₑ": 5.7, "effective_density_of_valence_states_at_300_K_per_cm3": 3.4e+20, "valence_top_at": "Γ", "distance_to_the_next_valence_band_eV": 0.0}, "structure": {"cell": {"a": 10.65, "b": 9.793, "c": 14.154, "beta": 92.88}, "sites": [["Ag", "8f", 0.0988, 0.0597, 0.3874], ["C", "8f", 0.0549, 0.3033, 0.0412], ["C", "8f", 0.0575, 0.3621, 0.7744], ["C", "8f", 0.1106, 0.2357, 0.7985], ["C", "8f", 0.1514, 0.3975, 0.0353], ["C", "8f", 0.1722, 0.1836, 0.1529], ["C", "8f", 0.2302, 0.2222, 0.8538], ["O", "8f", 0.1427, 0.1009, 0.5715], ["O", "8f", 0.1793, 0.3579, 0.3515], ["O", "8f", 0.2051, 0.3101, 0.5941], ["N", "8f", 0.0546, 0.1171, 0.7742], ["N", "8f", 0.0657, 0.1966, 0.1003], ["N", "8f", 0.223, 0.1831, 0.6046], ["N", "8f", 0.2411, 0.1153, 0.9129], ["H", "8f", 0.0306, 0.31, 0.5036], ["H", "8f", 0.1048, 0.4563, 0.7954], ["H", "8f", 0.1449, 0.4825, 0.9862], ["H", "8f", 0.1803, 0.0966, 0.2002]], "relaxed_in": "r²SCAN+rVV10", "starting_structure": "a measured one from the Crystallography Open Database"}, "ground_state": {"method": "r²SCAN+rVV10", "program": "dft", "energy_above_hull_meV_per_atom": 487, "magnetic_order": "none"}, "notes_on_the_results": {"notes": ["Electrons, whose edge lies at the zone-boundary point k = (0.5, 0.5, −0.5): 1.53 mₑ at 10° from [101], 7.32 at 6° from [10−1] and 120 along b, with a harmonic mean of 3.75. Their density-of-states mass, with all bands and valleys, is 7.77 mₑ. At the edge's own wavevector, the next band lies 0.23 eV higher. Among the states within 0.1 eV of the edge, that vertical distance falls to zero.", "The gap of these bands, 1.36 eV, is well under HSE06's with spin–orbit coupling, 2.40, so their edges may be other states than the real ones, or have other shapes."], "on_the_method": {"known_error": "We have no test on bands as narrow as its electrons' and holes', whose masses depend strongly on the functional, and whose real carriers often hop as small polarons."}}, "run_times": {"this_property": ["r²SCAN+rVV10 single point with band energies, 6 runs (72 atoms, 16 k-points): from 18 s (bands at 25 k-points) to 2.7 min (bands at 320 k-points) on 16 vCPUs (AMD EPYC), summing to 8.9 min.", "BoltzTraP2, band interpolation and Boltzmann transport (72 atoms, 8 bands, 508 irreducible k-points): 12 s on 4 vCPUs (AMD EPYC).", "Together these used 2.4 vCPU-hours."]}}